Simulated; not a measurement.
{"formula": "CsTl2NbBr8", "space_group": "P2/m", "property": "band gap", "method": {"name": "HSE06, without phonons or spin–orbit coupling, but for the values that name the coupling", "program": "dft", "known_error": "We have no test on such crystals, and in our tests on other compounds of early transition metals HSE06 was usually wider than the measured gap, mostly an edge of absorption, by 0.4 to 1.0 eV."}, "notes": ["The change that spin–orbit coupling makes to the gap is from HSE06 made self-consistent with it.", "In our tests on five halides of Tl or Pb, HSE06's gap with the coupling was 0.4 to 1.0 eV narrower than the measured one.", "Coordinates of k are in the reciprocal axes of the conventional cell."], "values": {"band_gap_eV": 1.16, "gap_type": "indirect, but nearly direct", "valence_top_at": "zone-boundary point k = (0.5, 0, 0)", "conduction_bottom_at": "zone-boundary point k = (0.5, 0.5, 0)", "least_direct_gap_eV": 1.17, "least_direct_gap_at": "zone-boundary point k = (0.5, 0, 0)", "band_gap_with_spin_orbit_eV": 1.15, "least_direct_gap_with_spin_orbit_eV": 1.16}, "structure": {"cell": {"a": 6.255, "b": 10.028, "c": 7.466, "beta": 115.7}, "sites": [["Cs", "1a", 0, 0, 0], ["Tl", "2k", 0, 0.2293, 0.5], ["Nb", "1b", 0, 0.5, 0], ["Br", "2m", 0.3384, 0, 0.7], ["Br", "2n", 0.2204, 0.5, 0.7884], ["Br", "4o", 0.2755, 0.3203, 0.2223]], "relaxed_in": "r²SCAN+rVV10", "starting_structure": "a calculated one from the Alexandria database"}, "ground_state": {"method": "r²SCAN+rVV10", "program": "dft", "energy_above_hull_meV_per_atom": 73, "band_gap_eV": 0.79, "band_gap_with_spin_orbit_eV": 0.77, "magnetic_order": "none"}, "run_times": {"this_property": ["HSE06 single point with band energies (12 atoms, 40 k-points, bands at 6 k-points): 21 s on 32 vCPUs (Intel Xeon).", "HSE06 single point with band energies (12 atoms, 12 k-points, bands at 2 k-points): 17 s on 16 vCPUs (Intel Xeon).", "HSE06 single point (12 atoms, 40 k-points): 18 s on 32 vCPUs (Intel Xeon).", "HSE06+SOC single point with band energies (12 atoms, 12 k-points, bands at 2 k-points): 72 s on 16 vCPUs (Intel Xeon).", "Together these used 45 vCPU-minutes."]}}